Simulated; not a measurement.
{"formula": "FeSbO2F2", "space_group": "C2/c", "property": "vacancy", "of": {"defect": "Sb vacancy", "charge": 0}, "method": {"name": "r²SCAN+U (U = 2.5 eV on Fe) supercell, relaxed in a fixed cell", "program": "dft", "known_error": ""}, "notes": ["It is in an antiferromagnetic supercell of 96 atoms that repeats every 11.0 Å.", "In the compound the chemical potential of Sb is at most its element's, and wherever it is lower, the vacancy costs less by as much.", "Only the neutral defect was calculated, though in a crystal with a gap a charged one may cost less.", "The values leave out spin–orbit coupling.", "The remaining notes are on the crystal's structure and ground state.", "In our tests on oxides, the gap in r²SCAN with a U missed measured ones by 0.5 eV on average, and was about as often too wide as too narrow.", "r²SCAN+U can choose the wrong magnetic order, or give one to a crystal that really has none."], "values": {"formation_energy_with_its_atom_put_in_its_element_eV": 5.98, "element_as": "rhombohedral Sb (space group R-3m)", "change_of_net_moment_muB": 1.0}, "structure": {"cell": {"a": 11.918, "b": 4.987, "c": 5.514, "beta": 103.85}, "sites": [["Fe", "4c", 0.25, 0.25, 0], ["Sb", "4e", 0, 0.1835, 0.25], ["O", "8f", 0.0979, 0.0886, 0.9706], ["F", "8f", 0.1975, 0.4507, 0.6809]], "relaxed_in": "r²SCAN+U (U = 2.5 eV on Fe)", "starting_structure": "a measured one from the Crystallography Open Database"}, "ground_state": {"method": "r²SCAN+U", "program": "dft", "energy_above_hull_meV_per_atom": 0, "magnetic_order": "antiferromagnetic"}, "notes_on_the_results": {"notes": ["Relaxing moves the nearest atoms: 4 O by between 0.12 Å inwards and 0.70 Å outwards. The distances that shorten by 0.4 Å or more, to under 3.6 Å, are 1 O–Sb from 3.92 to 3.33 Å, 1 F–Fe from 3.73 to 3.31 Å, 2 F–Sb from 4.02 to 3.59 Å, 1 F–F from 3.28 to 2.87 Å, 1 F–O from 3.87 to 3.42 Å and 1 F–O from 4.22 to 3.60 Å.", "The crystal's gap in r²SCAN+U is 1.59 eV, and the vacancy leaves 1.0 empty states in it, about 0.6 eV above the valence band, and 1.0 empty states in it, about 1.3 eV above the valence band. Further empty levels lie down to about 0.2 eV under the conduction band.", "If Sb's charge in the crystal is +3, as was assumed, its vacancy leaves three holes. A U can hold them on single atoms, so relaxations were started with them on chosen atoms, and with none chosen. In the lowest, no single atom with a U takes up much of them. Of the three starts, one ended in that state. The start on 2 Fe at 3.6 Å and 1 Fe at 4.5 Å ended with them on no single atom with a U, 0.29 eV higher. The start with none chosen ended with them on no single atom with a U, 0.29 eV higher. No start put a lone hole on a single anion. Other placements may be lower.", "A learned potential (PET-OMat) gave DFT its first guess. It also pushed the atoms around this vacancy to look for other minima, and the lowest that it reached in that way led DFT to a higher form. Four further starting structures for DFT had a new bond between two of the vacancy's anions, or one anion moved into the empty site. Those gave no clearly lower form. Also relaxed: the same site from a pushed guess, 0.78 eV higher (its largest move is O's 1.57 Å and its shortest new contact is O–O at 1.31 Å); the same site from a starting structure with bonded anions, 0.98 eV higher (its largest move is O's 1.13 Å and its shortest new contact is O–O at 1.31 Å)."]}, "run_times": {"this_property": ["The learned potential PET-OMat, relaxations of a supercell with a vacancy (95 atoms, 1 defect position): 79 s on 16 vCPUs (AMD EPYC).", "r²SCAN+U relaxation in a fixed cell, 20 runs (6 k-points, spin-polarised): from 73 s (95 atoms, 8 steps) to 14 min (95 atoms, 27 steps) on 16 vCPUs, summing to 1.7 h.", "r²SCAN+U single point (24 atoms, 24 k-points, spin-polarised): 29 s on 4 vCPUs (Intel Xeon).", "r²SCAN+U single point, 2 runs (spin-polarised): 12 s (24 atoms, 72 k-points) and 1.9 min (95 atoms, 18 k-points) on 16 vCPUs (Intel Xeon).", "Together these used 28 vCPU-hours.", "Its runs, timed or not, include those on the perfect crystal, but not any shared ones behind its element's energy."]}}